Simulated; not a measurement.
{"formula": "Cs2TeI6", "space_group": "Fm-3m", "property": "relaxed structure and ground state", "method": {"name": "PBE0", "program": "dft", "in_general": "The crystal is relaxed with density functional theory in a plane-wave PAW code, using PBE0, a hybrid functional with a quarter of exact exchange, with spin. DFT starts from a learned potential's guess (PET-MAD or PET-OMat) where that lies near the starting structure, and from the starting structure too where the guess goes far. A few collinear magnetic orders are tried wherever a moment survives, and the relaxation keeps the starting symmetry unless such an order lowers it. All this is at 0 K, for perfectly ordered crystals, without zero-point energy, spin–orbit coupling, a Hubbard U or long-range dispersion forces. Here r²SCAN relaxes each crystal first and searches its magnetic orders. PBE0 then relaxes it again on a coarser k-mesh, and its energy is corrected to the usual mesh by the change that r²SCAN shows between the two. In HSE06, where we tested it, that leaves an error of about 2 meV per atom in an insulator, and up to 20 in a metal. Where both functionals give a crystal no moments and a gap of over 0.15 eV, and r²SCAN shows that the coarser mesh displaces its structure, that is corrected in the same way.", "caveats": ["Spin–orbit coupling, which is left out, may narrow this gap. In our tests on 207 iodides, pooled over methods from PBE and r²SCAN to hybrids and G₀W₀, it took 0.2 eV off the gap in the median, and up to 0.5."]}, "structure": {"cell": {"a": 11.97}, "sites": [["Cs", "8c", 0.25, 0.25, 0.25], ["Te", "4a", 0, 0, 0], ["I", "24e", 0.2451, 0, 0]], "relaxed_in": "PBE0", "starting_structure": "a calculated one from the Materials Project", "before_relaxation": {"space_group": "Fm-3m", "cell": {"a": 11.865}, "sites": [["Cs", "8c", 0.25, 0.25, 0.25], ["Te", "4a", 0, 0, 0], ["I", "24e", 0.2493, 0, 0]]}}, "values": {"volume_Å3_per_atom": 47.64, "density_g_per_cm3": 4.47, "formation_energy_eV_per_atom": -0.899, "band_gap_eV": 2.65, "least_direct_gap_eV": 2.93, "magnetic_order": "none"}, "measured": ["Measured at an unlisted temperature: a = 11.700 Å (Manojlovic, Bulletin of the Institute of Nuclear Sciences Boris Kidrich 6, 149, 1956; COD 1534979). The relaxed volume is 7.1% larger. Only the cell is compared, since that entry's coordinates are uncertain."], "notes_on_the_results": {"notes": ["Relaxed Cs₂TeI₆: space group Fm-3m, 9 atoms in the primitive cell, 47.64 Å³ per atom, 4.47 g/cm³", "Neighbours: Cs has 12 I at 4.23 Å [CsI₁₂ cuboctahedron]. Te has 6 I at 2.93 Å [TeI₆ octahedron]. I has 1 Te at 2.93 Å and 4 Cs at 4.23 Å.", "Formation energy: −0.899 eV per atom, from bcc Cs (space group Im-3m), trigonal Te (space group P3_121) and solid I₂ (space group Cmce).", "Magnetism: no moments.", "r²SCAN had relaxed the crystal to 46.86 Å³ per atom.", "Band gap (PBE0): 2.65 eV, indirect, from W to L. The least direct gap is 2.93 eV, at L. Spin–orbit coupling, which is left out, may narrow this gap. In our tests on 207 iodides, pooled over methods from PBE and r²SCAN to hybrids and G₀W₀, it took 0.2 eV off the gap in the median, and up to 0.5. On this structure r²SCAN's gap is 1.73 eV, and its least direct gap is 1.99 eV."]}, "run_times": {"this_calculation": ["r²SCAN single point, 3 runs (9 atoms): from 6 s (16 k-points) to 11 s (5×5×5 k-mesh) on 4 vCPUs (Intel Xeon), summing to 26 s.", "r²SCAN relaxation, 2 runs (9 atoms): 25 s (5×5×5 k-mesh, 2 steps) and 27 s (3×3×3 k-mesh, 6 steps) on 4 vCPUs (Intel Xeon).", "PBE0 relaxation (9 atoms, 16 k-points, 6 steps): 37 s on 16 vCPUs (AMD EPYC).", "r²SCAN single point with band energies, 2 runs (9 atoms, 3×3×3 k-mesh): 9 s (bands at 23 k-points) and 14 s (bands at 22 k-points) on 4 vCPUs (Intel Xeon).", "PBE0 single point with band energies (9 atoms, 3×3×3 k-mesh, bands at 2 k-points): 52 s on 16 vCPUs (Intel Xeon).", "Together these used 30 vCPU-minutes."]}}